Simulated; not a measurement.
{"formula": "Ru3IrO8", "space_group": "Immm", "property": "lattice thermal conductivity", "of": {"temperature_K": 600}, "method": {"name": "the phonons' Boltzmann equation with three-phonon, four-phonon and isotope scattering but none by electrons or spins, and wave-like tunnelling between branches, on forces from r²SCAN", "program": "The DFT code, phono3py 4.13 and FourPhonon 1.3, with our own scripts for the force constants", "known_error": "In our test on six metals, against the lattice's part in published calculations that have the electrons' scattering, three came within 15% and three were about 2 to 4 times too high, and four carbides and nitrides that we checked for their high values were 4 to 9 times too high."}, "notes": ["The conductivity is the ordered model's. Scattering by disorder is left out, so the disordered alloy's may be several times lower, above all where it mixes unlike masses.", "The conductivity is a mean over directions, for the perfect lattice as it is at 0 K, whether or not that survives to this temperature.", "The force constants were fitted to the forces in 116 randomly displaced supercells, without the long-range forces of Born charges, which need a gap.", "The forces are those of the ferrimagnetic state that was calculated, at 0 K. Heat that the spins carry is left out, and so is their scattering of phonons. That scattering would lower the lattice's part, above all where the spins are disordered.", "In r²SCAN the crystal has no gap, or one of under 0.1 eV. Heat that electrons carry, which is most of a good metal's, is left out, and so is their scattering of phonons. In our test, InAs, InSb and black phosphorus, whose calculated gaps are under 0.1 eV, came within 13% of their measured conductivities. Cu, TiC and θ-TaN came within 15% of the lattice's part in published calculations that have that scattering, but W was 4 times as high. Al was about 2 to 3.5 times as high as published even without it. TiN, HfN, TaC and NbC, which were checked for their high values, were 4 to 9 times as high as published lattice parts.", "The strongest bonds set the cubic forces' share, which says little of a loosely held atom.", "The carriers' medians are weighted by the heat that each mode carries, and that of the free path needn't be the product of the other two. These medians follow whichever modes still carry the heat, so more scattering can raise them.", "Branches are counted from the lowest at each wavevector.", "The phonons' mesh has 686 wavevectors, and a listed mode's share of the heat is that of all its equivalent wavevectors together. The modes nearest Γ also stand for the longer waves that the mesh misses, so their shares, and those of the lowest frequencies, depend on the mesh.", "Tunnelling between branches is in the conductivity, and is left out of the shares of the heat and of the medians. Tunnelling isn't calculated again for any figure in grains, with one isotope or without four-phonon scattering.", "The grains' walls are taken to scatter every phonon.", "The heat capacity and the diffusivity too are the vibrations' alone.", "The supercells' electrons are smeared by 0.2 eV, which weakens any anomaly that comes from the Fermi surface.", "Wavevectors q are in the reciprocal axes of the conventional cell.", "The values leave out spin–orbit coupling.", "The remaining notes are on the crystal's structure and ground state.", "Without a U, r²SCAN can turn an insulating oxide or halide with moments into a metal.", "The magnetic orders were compared without spin–orbit coupling, which is strong on Ru, and can change which is lowest.", "r²SCAN can give a metal moments that are too large, or that the real one lacks, and can choose the wrong order."], "caution": "Some of these results are doubtful; see the notes after them.", "structure": {"cell": {"a": 6.259, "b": 6.347, "c": 6.341}, "sites": [["Ru", "2a", 0, 0, 0], ["Ru", "4f", 0.2507, 0.5, 0], ["Ir", "2b", 0, 0.5, 0.5], ["O", "4i", 0, 0, 0.3058], ["O", "4j", 0.5, 0, 0.3061], ["O", "8n", 0.2496, 0.1941, 0]], "relaxed_in": "r²SCAN", "starting_structure": "an ordered model of a disordered alloy, made by putting other elements into a structure from the Materials Project or the Crystallography Open Database and relaxing it with the learned potential PET-OMat"}, "values": {"conductivity_W_per_m_K": 29, "conductivity_by_axis_W_per_m_K": {"a": 39, "b": 25, "c": 22}, "isotopically_pure_conductivity_W_per_m_K": 29, "conductivity_in_100_nm_grains_W_per_m_K": 16, "lattice_thermal_diffusivity_mm2_per_s": 8.0, "isochoric_heat_capacity_MJ_per_m3_K": 3.58, "heat_carriers": {"median_free_path_nm": 67, "median_speed_km_per_s": 3.9, "median_lifetime_ps": 14, "percent_of_heat_capacity_that_carries_half_the_heat": 1.2}, "frequency_below_which_heat_is_carried_cm-1": {"50%": 95, "90%": 230}, "percent_of_heat_by_frequency_cm-1": {"0 to 50": 20, "50 to 100": 32, "100 to 150": 22, "150 to 200": 12, "200 to 250": 6, "250 to 300": 3, "300 to 350": 3, "over 350": 3}, "percent_of_heat_by_branch": {"1": 32, "2": 23, "3": 23, "4": 3, "5": 3, "6": 3, "7 to 36": 12}, "modes_that_carry_the_most_heat": [{"branch": 3, "at": "q = (1/7, 0, 0)", "equivalent_wavevectors": 2, "frequency_cm-1": 63, "speed_km_per_s": 8.2, "lifetime_ps": 67, "percent_of_heat": 2.8}, {"branch": 1, "at": "q = (1/7, 0, 0)", "equivalent_wavevectors": 2, "frequency_cm-1": 31, "speed_km_per_s": 4.1, "lifetime_ps": 230, "percent_of_heat": 2.4}, {"branch": 3, "at": "q = (1/7, 1/7, 1/7)", "equivalent_wavevectors": 8, "frequency_cm-1": 91, "speed_km_per_s": 7.0, "lifetime_ps": 24, "percent_of_heat": 2.3}, {"branch": 2, "at": "q = (0, 1/7, 0)", "equivalent_wavevectors": 2, "frequency_cm-1": 30, "speed_km_per_s": 3.9, "lifetime_ps": 240, "percent_of_heat": 2.3}, {"branch": 2, "at": "q = (0, 0, 1/7)", "equivalent_wavevectors": 2, "frequency_cm-1": 30, "speed_km_per_s": 3.9, "lifetime_ps": 240, "percent_of_heat": 2.2}, {"branch": 1, "at": "q = (1/7, 0, 1/7)", "equivalent_wavevectors": 4, "frequency_cm-1": 35, "speed_km_per_s": 3.7, "lifetime_ps": 130, "percent_of_heat": 2.0}, {"branch": 1, "at": "q = (0, 1/7, 1/7)", "equivalent_wavevectors": 4, "frequency_cm-1": 42, "speed_km_per_s": 3.9, "lifetime_ps": 110, "percent_of_heat": 1.8}, {"branch": 2, "at": "q = (1/7, 0, 0)", "equivalent_wavevectors": 2, "frequency_cm-1": 31, "speed_km_per_s": 4.1, "lifetime_ps": 170, "percent_of_heat": 1.8}], "heat_capacity_weighted_anharmonic_linewidth_percent_of_frequency": 0.89, "cubic_forces_at_classical_thermal_displacements_percent_of_harmonic": 17, "four_phonon_percent_of_heat_carrying_phonons_scattering": 6, "tunnelling_percent_of_conductivity": 1}, "ground_state": {"method": "r²SCAN", "program": "dft", "energy_above_hull_meV_per_atom": 0, "magnetic_order": "ferrimagnetic"}, "notes_on_the_results": {"notes": ["Its phonons live so long that scattering by electrons, which is left out, may well dominate. So the conductivity may be several times too high, and fall too fast with temperature.", "The conductivity would be 7% higher without four-phonon scattering, and unchanged in the relaxation-time approximation.", "Our own correction for the longest sound waves, which phono3py's mesh samples poorly, gives 12% of the conductivity.", "A separate calculation of its harmonic spectrum, by frozen waves, found no imaginary mode at its own wavevectors."]}, "run_times": {"this_property": ["Drawing of randomly displaced supercells: 1 s on 4 vCPUs (Intel Xeon).", "r²SCAN single point, 122 runs (spin-polarised): from 34 s (48 atoms, 3×3×3 k-mesh) to 3.4 min (60 atoms, 96 k-points) on 16 vCPUs (AMD EPYC), summing to 2.5 h.", "phono3py and FourPhonon, phonon Boltzmann transport with three-phonon scattering and randomly sampled four-phonon processes, after a fit of force constants to given forces (12 atoms, 686 three-phonon q-points): 3.2 min on 16 vCPUs (Intel Xeon).", "Together these used 41 vCPU-hours."]}}